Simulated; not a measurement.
{"formula": "Ba3SrIr2O9", "space_group": "P-3m1", "property": "magnetocrystalline anisotropy and orbital moments", "method": {"name": "r²SCAN with spin–orbit coupling, by second variation with a local stand-in for r²SCAN's exchange–correlation kernel in the spins' response", "program": "dft", "known_error": "On 20 ferromagnetic metals in our tests, given their measured structures and orders, it had the measured easy direction for 15 and the anisotropy constant within a factor of two for 10, but another order can reverse its sign."}, "notes": ["These values belong to the calculated collinear order, which may well not be the real one, and another order would have others.", "The finest k-mesh has 1,920 points, with 126 empty bands and a smearing of 0.1 eV.", "An element's sites are numbered as they come in the structure.", "The remaining notes are on the crystal's structure and ground state.", "Without a U, r²SCAN can turn an insulating oxide or halide with moments into a metal.", "The magnetic orders were compared without spin–orbit coupling, which is strong on Ir, and can change which is lowest.", "r²SCAN can give a metal moments that are too large, or that the real one lacks, and can choose the wrong order."], "caution": "The crystal's structure or ground state is in some doubt; see the notes after the results.", "structure": {"cell": {"a": 5.889, "c": 7.355}, "sites": [["Ba", "1a", 0, 0, 0], ["Ba", "2d", "1/3", "2/3", 0.3233], ["Sr", "1b", 0, 0, 0.5], ["Ir", "2d", "1/3", "2/3", 0.8472], ["O", "3e", 0.5, 0, 0], ["O", "6i", 0.1813, 0.8187, 0.6962]], "relaxed_in": "r²SCAN", "starting_structure": "a calculated one from the Alexandria database"}, "values": {"anisotropy_constant_MJ_per_m3": null}, "ground_state": {"method": "r²SCAN", "program": "dft", "energy_above_hull_meV_per_atom": 9, "magnetic_order": "ferromagnetic", "kind_of_order_is_decided_in_this_method": false}, "notes_on_the_results": {"notes": ["None of the figures below is given as a value, since it is an oxide or a halide that comes out as a metal, which is often false and then spoils the anisotropy.", "Spin–orbit coupling is added to the collinear state by second variation. In r²SCAN the spin moments within atomic spheres are Ir 0.82, O1 0.23, O2 0.12 μB. The net spin moment gives μ₀M = 0.21 T.", "The easy axis comes out as c. Spins at right angles to it, along a, cost 1.45 meV per magnetic atom more, so K = 2.11 MJ/m³, to within about 0.15 from the k-points and their smearing.", "Orbital moments within atomic spheres, in second variation, with the spins along c and then along a, and positive where parallel to the atom's spin: Ir 0.059 and 0.068; O1 0.013 and 0.013; O2 0.014 and 0.013 μB.", "The remaining notes are on the crystal's structure and ground state.", "The magnetic order is undecided, since the lowest states are too close to rank with confidence.", "The Ir ions lie on a symmetry axis and, by a rough count from the net moment, may have their d level partly filled, and no run started from a Jahn–Teller distortion that alternates from ion to ion. So r²SCAN could have missed a gap that needs such a distortion, or an order of the orbitals or charges.", "Spin–orbit coupling takes the ground state's density of states at the Fermi level from 0.16 to 0.20 per eV per atom.", "By the formula's charges, its Ir has four 5d electrons, and in an octahedron spin–orbit coupling usually leaves such an ion with no moment (J = 0). So the real crystal may well have no moments on Ir, and no order of them. In our tests K₂OsBr₆ and Ba₂YIrO₆ kept their moments even with the coupling, though both are really non-magnetic (Warzanowski et al., doi:10.1103/PhysRevB.108.125120, 2023; and Hammerath et al., arXiv:1707.06027, 2017)."]}, "run_times": {"this_property": ["r²SCAN single point with force-theorem magnetic anisotropy, 2 runs (15 atoms, 240 k-points, spin-polarised): 37 s and 3.8 min (1,920-point k-mesh for the non-self-consistent bands) on 16 vCPUs (Intel Xeon).", "pymatgen, Ewald sums of magnetic dipoles: 1 s on 4 vCPUs (AMD EPYC).", "Together these used 70 vCPU-minutes."]}}